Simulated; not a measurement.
{"formula": "Sr2Ag3In", "space_group": "Cm", "property": "orbital make-up of the electronic states", "method": {"name": "r²SCAN, with Löwdin's projections of the states", "program": "our DFT code", "known_error": "In our tests on 61 crystals, our DFT code and VASP agreed within 0.05 eV on a centre and 1 point on a share nine times in ten, but another choice of orbitals often changes a share by 10 to 60% of itself, and typically moves a centre by 0.1 eV, or by 0.3 for an early metal's d and 0.7 for a metal's p."}, "notes": ["Our DFT code projects the states on free atoms' orbitals, made orthogonal by Löwdin's method, and our own script averages over energy, so counts and shares are approximate.", "A shell's centre is the mean energy of the middle 80% of its filled states, over all its element's atoms, and its marks are the means around their 10% and 90% points. Its count includes its share of the bonds, so a formally empty shell has one too.", "Energies are from the Fermi level, and states are counted down to −12 eV, or −17 for In 5s and In 5p. A shell may have gaps between its marks, so its centre is a mean and needn't be a level. Weight in a distant band can pull a mark far out, and the centre too.", "Densities of states are of both spins, and are converged to about 5%, except beside narrow peaks and in dips. Those at the Fermi level are averaged over about 0.1 eV, so beside a steep edge they take in its tail.", "The rest of the states lies in shells that aren't named, such as most elements' outer s, or in no orbital, as between the atoms. Most metals' empty p shells aren't projected on, so their neighbours' counts and shares take in part of that weight.", "The empty d shell of Sr is projected on for the shares, and not for the counts.", "The d shell of Sr is wide enough to take in part of the neighbours' states, so its weight at the Fermi level can be too high.", "These states are calculated without spin–orbit coupling, which would split In 5p."], "values": {"filled_shells": {"Ag 4d": {"electrons_per_atom": 9.9, "centre_eV": -4.86, "lower_mark_eV": -5.5, "upper_mark_eV": -4.1}, "In 5s": {"electrons_per_atom": 1.6, "centre_eV": -5.47, "lower_mark_eV": -6.9, "upper_mark_eV": -1.8}, "In 5p": {"electrons_per_atom": 3.0, "centre_eV": -1.71, "lower_mark_eV": -4.7, "upper_mark_eV": -0.2}}, "states_at_the_fermi_level_per_eV_per_atom": 0.63, "mean_states_per_eV_per_atom_in_ranges_from_the_fermi_level": {"−1.5 to 0 eV": 0.4, "−0.3 to 0 eV": 0.57, "0 to 0.3 eV": 0.5, "0 to 1.5 eV": 0.51}, "shares_at_the_fermi_level_percent": {"In 5p": 38, "Sr 4d": 34, "Ag 4d": 4, "In 5s": 1, "the rest": 23}, "states_at_the_fermi_level_per_eV_per_atom_of_its_element": {"Sr 4d": 0.64, "Ag 4d": 0.044, "In 5s": 0.042, "In 5p": 1.44}}, "structure": {"cell": {"a": 11.145, "b": 4.909, "c": 7.876, "beta": 132.22}, "sites": [["Sr", "2a", 0, 0, 0], ["Sr", "2a", 0.1024, 0, 0.6024], ["Ag", "2a", 0.3858, 0, 0.1923], ["Ag", "2a", 0.3897, 0, 0.5801], ["Ag", "2a", 0.7098, 0, 0.0204], ["In", "2a", 0.7206, 0, 0.4049]], "relaxed_in": "r²SCAN", "starting_structure": "a calculated one from the Alexandria database"}, "ground_state": {"method": "r²SCAN", "program": "our DFT code", "energy_above_hull_meV_per_atom": 30, "magnetic_order": "none"}, "notes_on_the_results": {"notes": ["Within 1.5 eV of the Fermi level the density of states, per eV and atom and averaged over about 0.1 eV, is highest (0.64) at +1.45 eV. Within 1.5 eV of the Fermi level it is lowest (0.25) at −1.05 eV."]}, "run_times": {"this_property": ["Our DFT code, r²SCAN single point with density of states, 2 runs (6 atoms, 9×9×9 k-mesh, 16×16×16 k-mesh for the density of states): 90 to 95 s each on 16 vCPUs (AMD EPYC).", "Of these, the runs added for the analysis of the shells (methods run: r²SCAN) used 25 vCPU-minutes.", "Of these, the runs added for the analysis of the Fermi level (methods run: r²SCAN) used 24 vCPU-minutes.", "A calculation may also rest on runs that weren't added for it."]}}